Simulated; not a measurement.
{"formula": "Sc5Si2As", "space_group": "I4/mcm", "property": "electric field gradients and quadrupole couplings", "method": {"name": "r²SCAN", "program": "dft", "known_error": "In our tests on 74 crystals, none a known magnet or with a U, 83 quadrupole couplings lay typically 10% from the measured ones, but small ones can be far off, and in four salts with nearly degenerate d orbitals Fe's Mössbauer splittings were mostly 1.6 to 3 times too large."}, "notes": ["The gradients are for atoms at rest. Vzz is the tensor's principal value of largest size. A coupling is the size of eQVzz/h, for the isotope's tabulated quadrupole moment Q (Stone, IAEA, INDC(NDS)-0833, 2021). A site's number counts its element's sites in the structure's order.", "The gradients are those of the magnetic state, whose order, uneven filling of the orbitals or slight distortion can give a site a gradient or an asymmetry that the structure's symmetry forbids. Where it makes a site's atoms differ, the largest is given. An NQR line leaves out the hyperfine field of that order, which would split it.", "The remaining notes are on the crystal's structure and ground state.", "r²SCAN can give a metal moments that are too large, or that the real one lacks, and can choose the wrong order."], "caution": "Some of these results are doubtful; see the notes after them.", "values": {"sites": {"Sc1": {"Vzz_1e21_V_per_m2": 7.1, "asymmetry": 0.0, "isotope": "45Sc", "quadrupole_coupling_size_MHz": 37.8, "highest_NQR_line_MHz": 8.1}, "Sc2": {"Vzz_1e21_V_per_m2": 1.4, "asymmetry": 0.19, "isotope": "45Sc", "quadrupole_coupling_size_MHz": 7.46, "highest_NQR_line_MHz": 1.59}, "Si": {"Vzz_1e21_V_per_m2": 2.78, "asymmetry": 0.42}, "As": {"Vzz_1e21_V_per_m2": 3.49, "asymmetry": 0.0, "Vzz_axis": "along c (towards a neighbouring Sc)", "isotope": "75As", "quadrupole_coupling_size_MHz": 26.2, "highest_NQR_line_MHz": 13.1}}}, "structure": {"cell": {"a": 7.024, "c": 12.686}, "sites": [["Sc", "4c", 0, 0, 0], ["Sc", "16l", 0.1668, 0.6668, 0.1456], ["Si", "8h", 0.3709, 0.8709, 0], ["As", "4a", 0, 0, 0.25]], "relaxed_in": "r²SCAN", "starting_structure": "a calculated one from the Alexandria database"}, "ground_state": {"method": "r²SCAN", "program": "dft", "energy_above_hull_meV_per_atom": 67, "magnetic_order": "ferromagnetic"}, "notes_on_the_results": {"notes": ["By Löwdin's projections, As's p orbital along the axis of Vzz holds 1.37 electrons, and the two across it 1.39 each on average. These counts move charge from anions to cations, so they compare only between sites with like neighbours, and to about 0.03 electron. In our tests an imbalance of under 0.2 electron followed the gradient poorly.", "At Sc1, Sc2 and Si, a coarser mesh of k-points may change the gradient by up to a quarter, or by 0.04 × 10²¹ V/m² where it is small."]}, "run_times": {"this_property": ["r²SCAN single point with electric field gradients, 2 runs (16 atoms, spin-polarised): 19 s (288 k-points) and 39 s (600 k-points) on 16 vCPUs (AMD EPYC).", "r²SCAN single point (16 atoms, 288 k-points, spin-polarised): 55 s on 16 vCPUs (Intel Xeon).", "Together these used 30 vCPU-minutes."]}}